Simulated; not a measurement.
{"fragment": "CH2C(O)CHC(CH2)O", "formula": "C5H5O2", "face": "NiSi(010)", "about": "Part of a network of reactions for the thermal atomic layer deposition of NiSi on itself. The slab was cut from the crystal at rev-vdW-DF2's lattice (a = 5.156, b = 3.364, c = 5.600 Å), and is 6.7 Å thick, with its lowest 40% of atoms held and Ni and Si outermost. In rev-vdW-DF2 its surface energy is 16% above that of the lowest face that was tried, (111), at chemical potentials midway between those of the film's equilibria with its two neighbouring solids. In rev-vdW-DF2's tests of this slab with Cl, CO and an adatom, a finer k-mesh than the energies' moved an energy of adsorption by up to 0.01 eV (0.9%), a wider cell (where the site was the same) by 0.05 eV (3.9%), and more held layers by 0.03 eV (2.3%), where the percentages are of those energies' mean size. Large adsorbates in the wide cell also shift the top atoms sideways, by up to 0.5 Å, which those tests don't cover. ", "method": "Plane-wave PAW DFT. rev-vdW-DF2 made the structures and vibrations, from starts that learned potentials proposed, and r²SCAN+rVV10, optB88-vdW and RPBE are single points on those structures. optB88-vdW is close kin to rev-vdW-DF2, so their agreement shows little, and RPBE has no dispersion, so it binds large fragments too weakly. A star marks what is adsorbed. Each fragment is alone in its cell on a clean face, where a film that grows is crowded and rough. Energies are electronic, with no zero-point energy unless they say so. The slab is Ni40Si40, with its lowest 32 atoms held, in a cell of 1.16 nm² by 22.5 Å, with a dipole correction. Its k-mesh is 2×2 shifted for structures and 3×3 shifted for energies, which are extrapolated from a Gaussian smearing of 0.2 eV. Each energy had a search for lower electronic states. rev-vdW-DF2's also tested for a magnet, and the other methods have spin only where it found one. Free molecules and solids were relaxed in rev-vdW-DF2 too, in cells and meshes of their own, and each method has one cutoff for them and the slab. Atoms count as bonded within 1.22 times the sum of their covalent radii plus 0.1 Å, and hollows of different stacking aren't told apart. Wavenumbers are with the slab held still, so by the reduced mass the stretch of a bond to one of its atoms is too low, by up to about half where that atom is much the lighter.", "search": "The learned potential PET-MAD relaxed 112 starts, which were made by docking it at random sites. It then tried 96 changes to the lowest. Another learned potential relaxed 144 more starts. DFT relaxed 5 of the proposed structures.", "known_errors": ["Against 9 binding energies of H, O and small molecules on Ru, Rh and Ir, derived from measurements, the mean absolute error was 0.33 eV (29% of the mean size) in rev-vdW-DF2, 0.49 (43%) in r²SCAN+rVV10, 0.33 (29%) in optB88-vdW and 0.29 (25%) in RPBE. In rev-vdW-DF2, all of them were too strong. RPBE's error is mostly that of NH₃ and two alkanes, which it binds too weakly or not at all. In rev-vdW-DF2, 7 differences between them of over 0.2 eV (0.61 on average) were 25% off, and 100% had the right sign. So rev-vdW-DF2 missed our pass mark (0.2 eV and 25%, with differences under 50% off and 85% right in sign). Trends between faces are barely tested. No measured case had a halogen, a precursor or a large ligand, or was on Mo or a compound.", "A random 75 early fragments were searched again, about three times as hard and from another seed. In rev-vdW-DF2 that found a state over 0.1 eV lower (3% of a mean formation energy) in 6 of them, by at most 0.8 eV. The larger ones among them had had about 50 to 65 starts on PET-MAD, where later ones have 112."], "first_starts_that_became_something_else_on_PET-MAD": {"cyclo[C(O)CH(C(CH2)(O))CH2]*": 3, "CH2CCHC(CH2)O* + O*": 2, "cyclo[C(O)CH2CH2C(O)CH]*": 1}, "formation_energy_eV": {"reaction": "5 CH4(g) + 2 H2O(g) → CH2C(O)CHC(CH2)O* + 9.5 H2(g)", "rev-vdW-DF2": 3.46, "r²SCAN+rVV10": 3.76, "optB88-vdW": 3.34, "RPBE": 5.85, "range": "2.51 eV, 61% of their mean size (0.42 eV without RPBE)", "signs": "agree"}, "in_rev-vdW-DF2": {"bonded": "C to 1 Ni (×3); O to 1 Si (×2); C to 1 Si", "bonds_to_the_slab_Å": {"C1–Ni(s)": [2.16], "C4–Ni(s)": [2.36], "O5–Si(s)": [1.71], "C6–Ni(s)": [2.25], "C9–Si(s)": [1.96], "O12–Si(s)": [1.7]}, "own_bonds_Å": {"C1–C4": 1.39, "C4–O5": 1.38, "C4–C6": 1.46, "C6–C8": 1.4, "C8–C9": 1.48, "C8–O12": 1.34}, "bader_charge_e": -2.12, "bader_charges_e": {"C1": -0.12, "C4": 0.49, "O5": -1.31, "C6": -0.1, "C8": 0.59, "C9": -0.56, "O12": -1.35}, "work_function_eV": {"clean": 5.01, "with_it": 4.51}, "d_band_centre_of_the_bonded_atoms_when_clean_eV": -1.77, "largest_move_of_a_slab_atom_Å": 0.33, "poses_and_their_eV_above_it_on_the_structures_mesh": [["C to 1 Ni (×3); O to 1 Si (×2); C to 1 Si", 0.0], ["C to 1 Ni (×2); O to 1 Si (×2); C to 1 Si", 0.03], ["C to 1 Ni (×2); C to 1 Si (×2); O to 1 Si (×2)", 0.13], ["C to 1 Ni (×2); C to 1 Si (×2); O to 1 Si (×2)", 0.15], ["C to 1 Si (×2); O to 1 Ni; C to 1 Ni; O to 1 Si", 0.46]], "structure_Å": "C1 0.00 0.00 2.23; H2 -0.02 1.07 2.42; H3 0.81 -0.57 2.68; C4 -1.20 -0.65 1.94; O5 -2.30 0.10 1.60; C6 -1.36 -2.10 2.04; H7 -0.55 -2.64 2.53; C8 -2.57 -2.79 1.90; C9 -2.67 -4.27 1.91; H10 -3.68 -4.61 2.16; H11 -1.91 -4.76 2.51; O12 -3.70 -2.17 1.57; Ni(s) 0.19 -0.20 0.08; Si(s) -2.10 0.64 -0.02; Ni(s) -0.61 -2.74 0.01; Si(s) -2.15 -4.50 0.03; Si(s) -4.37 -1.90 0.03"}, "run_times": ["a search for a fragment's poses with the learned potential PET-MAD (92 atoms): 799 s on 16 vCPUs (Intel Xeon).", "relaxations with a learned potential, and not DFT (92 atoms): 38 s on one shared H100.", "rev-vdW-DF2 relaxation of a slab, 6 runs (80 to 92 atoms): 40 to 267 s each on 16 vCPUs (AMD EPYC, Intel Xeon).", "rev-vdW-DF2 single point on a slab, with a search for lower electronic states, 4 runs (80 to 92 atoms): 25 to 288 s each on 16 vCPUs (AMD EPYC, Intel Xeon).", "r²SCAN+rVV10 single point on a slab, with a search for lower electronic states, 2 runs (80 to 92 atoms): 243 to 320 s each on 16 vCPUs (Intel Xeon).", "optB88-vdW single point on a slab, with a search for lower electronic states, 2 runs (80 to 92 atoms): 48 to 65 s each on 16 vCPUs (Intel Xeon).", "RPBE single point on a slab, with a search for lower electronic states, 2 runs (80 to 92 atoms): 28 to 88 s each on 16 vCPUs (AMD EPYC, Intel Xeon).", "rev-vdW-DF2 force constants of an adsorbate by finite differences in the DFT code, 2 runs (92 atoms): 1,580 to 1,591 s each on 16 vCPUs (Intel Xeon)."]}